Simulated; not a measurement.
{"formula": "Pb2PdUS5", "space_group": "Cmc2_1", "property": "relaxed structure and formation energy", "method": {"name": "r²SCAN", "program": "dft", "known_error": "On compounds of Pa to Cm in our tests, with or without rVV10, it missed over 50 measured formation enthalpies by 0.07 to 0.08 eV per atom and 147 volumes by 2.2% on average. Its competing phases and elements may have used any of our builds. Put on one zero, their energies agreed within 0.13 meV per atom in nine of ten, but about one magnetic run in fifty ended in another state."}, "notes": ["A learned potential took the relaxation's first steps, and DFT finished it. No distortion of lower symmetry was looked for, except any that an order of spins or orbitals brings, so the crystal may be unstable against one.", "The hull is built from a list of measured and predicted phases of these elements, in the same method. Most of those were relaxed by a learned potential and then loosely by DFT, which in a few left the potential's cell as it was.", "In our tests the cohesive energies of 22 transition metals missed by 0.4 eV per atom on average, and a compound carries its elements' errors in proportion.", "In our tests the cohesive energies of Th to Cm missed by up to 1 eV per atom.", "Without spin–orbit coupling, which lowers free atoms of Tl, Pb, Bi and Po, the cohesive energy is too high.", "The states at the Fermi level are averaged over about 0.1 eV.", "A label such as Pb1 counts that element's sites, in the structure's order.", "Our list of phases has no other structure of this formula, so none was compared.", "A partly filled 5f shell has several states in r²SCAN, and a calculation can end in one that is up to 0.1 eV per atom above the lowest, with another gap and another ranking of the magnetic orders.", "The moments on uranium are the spins alone, without the orbital moment, which opposes the spin and is usually as large or larger. The real moments on uranium, and their order, may be quite different, or they may vanish.", "Uranium has no stable isotope, so this crystal is radioactive.", "r²SCAN can give a metal moments that are too large, or that the real one lacks, and can choose the wrong order."], "caution": "Some of these results are doubtful; see the notes after them.", "values": {"formation_energy_eV_per_atom": -0.911, "energy_above_hull_meV_per_atom": 99, "cohesive_energy_eV_per_atom": 4.24, "band_gap_eV": 0.0, "states_at_fermi_level_per_eV_per_atom": 0.21, "unenhanced_sommerfeld_coefficient_mJ_per_K2_per_mol_of_atoms": 0.48, "density_g_per_cm3": 6.96, "volume_Å3_per_atom": 24.37, "magnetic_order": "antiferromagnetic", "kind_of_order_is_decided_in_this_method": true, "net_moment_μB_per_formula_unit": 0.0, "formation_energy_with_spin_orbit_eV_per_atom": -0.867, "band_gap_with_spin_orbit_eV": 0.0, "states_at_fermi_level_with_spin_orbit_per_eV_per_atom": 0.21, "dimensions_of_bonding": 3, "is_polar": true, "nearest_neighbours_Å": {"Pd–S": 2.35, "U–S": 2.64, "Pb–S": 2.78}, "neighbours": {"Pb1": "5 S (2 at 2.78, 1 at 2.90 and 2 at 3.15 Å) [1 more S at 3.66 Å]", "Pb2": "7 S at 2.88 to 3.37 Å [1 more S at 3.91 Å]", "Pd": "4 S (2 at 2.35, 1 at 2.43 and 1 at 2.47 Å) and 2 U at 3.30 Å [PdS₄ tetrahedron, angles 105 to 115°]", "U": "6 S (2 at 2.64 and 4 at 2.66 Å) and 2 Pd at 3.30 Å [US₆ octahedron, angles 83 to 97°]", "S1": "2 Pd at 2.35 Å (115° apart), 1 U at 2.66 Å and 1 Pb at 2.90 Å", "S2": "2 U at 2.64 Å (97° apart) and 2 Pb at 3.37 Å", "S3": "1 Pd at 2.47 Å, 2 U at 2.66 Å and 1 Pb at 2.96 Å", "S4": "1 U at 2.66 Å and 4 Pb (2 at 2.88 and 2 at 3.15 Å)", "S5": "1 Pd at 2.43 Å and 4 Pb (2 at 2.78 and 2 at 3.01 Å)"}, "shortest_distances_of_other_pairs_Å": {"Pb–Pd": 3.83, "Pb–Pb": 3.95, "Pd–Pd": 3.95, "U–U": 3.95}, "lowest_mixture_of_other_formulas": [{"formula": "PbU2S5", "space_group": "P2_1/c", "share_of_atoms": 0.444, "formation_energy_eV_per_atom": -1.541, "structure_is_from": "the Materials Project"}, {"formula": "PbS", "space_group": "Fm-3m", "share_of_atoms": 0.333, "formation_energy_eV_per_atom": -0.666, "structure_is_from": "the Materials Project"}, {"formula": "PdS", "space_group": "P4_2/m", "share_of_atoms": 0.222, "formation_energy_eV_per_atom": -0.467, "structure_is_from": "the Materials Project"}], "energy_above_that_mixture_meV_per_atom": 99}, "structure": {"cell": {"a": 3.955, "b": 17.454, "c": 12.713}, "sites": [["Pb", "4a", 0, 0.0776, 0], ["Pb", "4a", 0, 0.129, 0.3317], ["Pd", "4a", 0, 0.4328, 0.2427], ["U", "4a", 0, 0.2022, 0.6495], ["S", "4a", 0, 0.0497, 0.6463], ["S", "4a", 0, 0.287, 1.0122], ["S", "4a", 0, 0.2955, 0.2892], ["S", "4a", 0, 0.3541, 0.6683], ["S", "4a", 0, 0.5093, 0.4025]], "relaxed_in": "r²SCAN", "before_relaxation": {"source": "a calculated one from the Alexandria database", "space_group": "Cmc2_1", "cell": {"a": 3.966, "b": 17.452, "c": 12.661}, "sites": [["Pb", "4a", 0, 0.094, 0], ["Pb", "4a", 0, 0.1083, 0.3543], ["Pd", "4a", 0, 0.42, 0.2085], ["U", "4a", 0, 0.2131, 0.631], ["S", "4a", 0, 0.0666, 0.6034], ["S", "4a", 0, 0.2704, 0.9926], ["S", "4a", 0, 0.2882, 0.2653], ["S", "4a", 0, 0.362, 0.656], ["S", "4a", 0, 0.4957, 0.3723]]}}, "notes_on_the_results": {"notes": ["The values with spin–orbit coupling rest on a further run, with no atom moved and the spins started along c. All the others leave it out. With Pa to Cm we haven't tested the coupling's effect on the formation energy against measurement, and it can differ much between functionals and between programs. The coupling's change in the states at the Fermi level is only rough, above all near a band's edge, since its tetrahedra aren't corrected for the bands' curvature.", "Spin–orbit coupling's changes are from two runs, with it and without it. The run without it is a repeat with damped mixing, since a first one ended in another state. The run without it has the ground state's energy to within 3 meV per atom, and no repeat with it ended clearly lower, though a few starts can't rule out a lower state. The first runs, with the coupling and without it, were on the DFT code, and the repeats on 0.2.0.", "The crystal's relaxation moved far from the starting structure.", "Through its 5 S, Pb1 shares edges with 4 Pb, and corners with 4 Pb (Pb–S–Pb 152 to 168°), 4 Pd and 3 U. Through its 7 S, Pb2 shares faces with 2 Pb, edges with 2 Pb and 3 U, and corners with 4 Pb, 3 Pd and 2 U. Through its 4 S, Pd shares edges with 2 U, and corners with 7 Pb and 2 Pd (Pd–S–Pd 115°). Through its 6 S, U shares edges with 3 Pb, 2 Pd and 2 U, and corners with 5 Pb.", "The formation energy is relative to fcc Pb, fcc Pd (ferromagnetic in r²SCAN, unlike the real metal; the moments lower that metal by about 10 meV per Pd atom), α-U and orthorhombic S₈.", "Its electrons could fill whole bands, but these overlap the next by at least 1.07 eV. r²SCAN puts the filled 5f levels of uranium too high and the empty ones too low, which can close a gap."]}, "run_times": {"relaxation_and_ground_state": ["The learned potential PET-OMat, first guess at the structure, which DFT may not use (18 atoms): 9 s on 4 vCPUs (AMD EPYC).", "r²SCAN single point, 2 runs (18 atoms): 45 s (24 k-points, spin-polarised) and 45 s (120 k-points, light settings) on 4 vCPUs (Intel Xeon).", "r²SCAN single point, 3 runs (spin-polarised, light settings): from 41 s (18 atoms, 120 k-points) to 55 s (36 atoms, 72 k-points) on 16 vCPUs, summing to 2.5 min.", "r²SCAN relaxation, 7 runs (spin-polarised): from 12 min (18 atoms, 240 k-points, 2 steps) to 36 min (36 atoms, 48 k-points, 9 steps) on 16 vCPUs (Intel Xeon), summing to 2.2 h.", "r²SCAN single point, 6 runs (spin-polarised, light settings): from 36 s (18 atoms, 160 k-points) to 4.8 min (36 atoms, 60 k-points) on 16 vCPUs, summing to 20 min.", "r²SCAN single point with band energies (18 atoms, 240 k-points, bands at 157 k-points, spin-polarised): 3.2 min on 16 vCPUs (Intel Xeon).", "r²SCAN single point with density of states, 3 runs (18 atoms, 81 k-points, 648-point k-mesh for the density of states, spin-polarised): 2.7 to 17 min each on 16 vCPUs (Intel Xeon), summing to 25 min.", "r²SCAN+SOC single point with density of states (18 atoms, 81 k-points, 648-point k-mesh for the density of states): 4.6 min on 16 vCPUs (Intel Xeon).", "r²SCAN+SOC single point with density of states, 3 runs (18 atoms, 81 k-points, 648-point k-mesh for the density of states): 34 to 50 min each on 16 vCPUs (Intel Xeon), summing to 2.0 h.", "Together these used 82 vCPU-hours."]}}